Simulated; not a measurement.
{"formula": "In6S7", "space_group": "P2_1/m", "property": "effective masses", "method": {"name": "r²SCAN without spin–orbit coupling or phonons, as the bare bands' conductivity masses, averaged over each edge's carriers at 300 K", "program": "The DFT code and BoltzTraP2 26.3.1"}, "notes": ["A carrier's mass is the harmonic mean over directions.", "The distance to the next band is the least at one k-point, among the states within 0.1 eV of the edge.", "Coordinates of k are in the reciprocal axes of the conventional cell."], "caution": "Some of these results are doubtful; see the notes after them.", "structure": {"cell": {"a": 9.168, "b": 3.906, "c": 17.39, "beta": 101.98}, "sites": [["In", "2e", 0.0239, 0.25, 0.1035], ["In", "2e", 0.0711, 0.25, 0.6238], ["In", "2e", 0.327, 0.25, 0.9689], ["In", "2e", 0.4719, 0.25, 0.7768], ["In", "2e", 0.6442, 0.25, 0.4531], ["In", "2e", 0.8172, 0.25, 0.6875], ["S", "2e", 0.1163, 0.25, 0.8485], ["S", "2e", 0.1671, 0.25, 0.4971], ["S", "2e", 0.2381, 0.25, 0.2286], ["S", "2e", 0.537, 0.25, 0.0894], ["S", "2e", 0.5583, 0.25, 0.5898], ["S", "2e", 0.7511, 0.25, 0.324], ["S", "2e", 0.8313, 0.25, 0.9675]], "relaxed_in": "r²SCAN", "starting_structure": "a measured one from the Crystallography Open Database"}, "values": {"electron_mass_mₑ": 0.43, "electron_masses_by_direction_mₑ": {"along b": 0.31, "at 2° from [10−1]": 0.43, "at 27° from the normal to the bc plane": 0.74}, "electron_density_of_states_mass_mₑ": 0.48, "effective_density_of_conduction_states_at_300_K_per_cm3": 8.4e+18, "conduction_bottom_at": "zone-boundary point k = (0, 0, 0.5)", "distance_to_the_next_conduction_band_eV": 0.25, "hole_mass_mₑ": 0.5, "hole_masses_by_direction_mₑ": {"at 20° from the normal to the ab plane": 0.32, "along b": 0.55, "at 20° from a": 0.9}, "hole_density_of_states_mass_mₑ": 0.52, "effective_density_of_valence_states_at_300_K_per_cm3": 9.4e+18, "valence_top_at": "zone-boundary point k = (0, 0, 0.5)", "distance_to_the_next_valence_band_eV": 0.49}, "ground_state": {"method": "r²SCAN", "program": "dft", "energy_above_hull_meV_per_atom": 23, "magnetic_order": "none"}, "notes_on_the_results": {"notes": ["The gap of these bands, 0.46 eV, is well under HSE06's with spin–orbit coupling, 0.81, so their edges may be other states than the real ones, or have other shapes.", "The remaining notes are on the crystal's structure and ground state.", "In r²SCAN, a gap as narrow as this crystal's is often half the real one, or less."], "on_the_method": {"known_error": "These bands' gap is far from HSE06's, which our tests don't cover, and a light band's mass can then be off by a factor of two or more."}}, "run_times": {"this_property": ["r²SCAN single point with band energies, 5 runs (26 atoms, 48 k-points): from 15 s (bands at 35 k-points) to 55 s (bands at 320 k-points) on 16 vCPUs (AMD EPYC), summing to 2.9 min.", "BoltzTraP2, band interpolation and Boltzmann transport (26 atoms, 4 bands, 416 irreducible k-points): 5 s on 4 vCPUs (AMD EPYC).", "Together these used 47 vCPU-minutes."]}}